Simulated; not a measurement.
{"formula": "Mg5Pt4Au", "space_group": "P4/mmm", "property": "orbital make-up of the electronic states", "method": {"name": "r²SCAN, with Löwdin's projections of the states", "program": "our DFT code", "known_error": "In our tests on 61 crystals, our DFT code and VASP agreed within 0.05 eV on a centre and 1 point on a share nine times in ten, but another choice of orbitals often changes a share by 10 to 60% of itself, and typically moves a centre by 0.1 eV, or by 0.3 for an early metal's d and 0.7 for a metal's p."}, "notes": ["Our DFT code projects the states on free atoms' orbitals, made orthogonal by Löwdin's method, and our own script averages over energy, so counts and shares are approximate.", "A shell's centre is the mean energy of the middle 80% of its filled states, over all its element's atoms, and its marks are the means around their 10% and 90% points. Its count includes its share of the bonds, so a formally empty shell has one too.", "Energies are from the Fermi level, and states are counted down to −12 eV. A shell may have gaps between its marks, so its centre is a mean and needn't be a level. Weight in a distant band can pull a mark far out, and the centre too.", "Densities of states are of both spins, and are converged to about 5%, except beside narrow peaks and in dips. Those at the Fermi level are averaged over about 0.1 eV, so beside a steep edge they take in its tail.", "These states are calculated without spin–orbit coupling, which would split Au 5d and Pt 5d."], "caution": "Some of these results are doubtful; see the notes after them.", "structure": {"cell": {"a": 3.009, "c": 17.495}, "sites": [["Mg", "1a", 0, 0, 0], ["Mg", "2g", 0, 0, 0.1959], ["Mg", "2g", 0, 0, 0.3912], ["Pt", "2h", 0.5, 0.5, 0.0982], ["Pt", "2h", 0.5, 0.5, 0.2951], ["Au", "1d", 0.5, 0.5, 0.5]], "relaxed_in": "r²SCAN", "starting_structure": "a calculated one from the Alexandria database"}, "values": {"filled_shells": {"Pt 5d": {"electrons_per_atom": 9.4, "centre_eV": -3.38, "lower_mark_eV": -5.0, "upper_mark_eV": -1.9}, "Au 5d": {"electrons_per_atom": 9.8, "centre_eV": -5.11, "lower_mark_eV": -6.3, "upper_mark_eV": -3.7}}, "states_at_the_fermi_level_per_eV_per_atom": 0.22, "mean_states_per_eV_per_atom_in_ranges_from_the_fermi_level": {"−1.5 to 0 eV": 0.26, "−0.3 to 0 eV": 0.22, "0 to 0.3 eV": 0.21, "0 to 1.5 eV": 0.28}, "shares_at_the_fermi_level_percent": {"Pt 5d": 21, "Au 5d": 2, "the rest": 77}, "states_at_the_fermi_level_per_eV_per_atom_of_its_element": {"Pt 5d": 0.11, "Au 5d": 0.054}}, "ground_state": {"method": "r²SCAN", "program": "our DFT code", "energy_above_hull_meV_per_atom": 5, "magnetic_order": "none"}, "notes_on_the_results": {"notes": ["Within 1.5 eV of the Fermi level the density of states, per eV and atom and averaged over about 0.1 eV, is highest (0.37) at the lower end of that range. Within 1.5 eV of the Fermi level it is lowest (0.21) at +0.15 eV.", "The rest of the states lies in shells that aren't named, such as most elements' outer s, or in no orbital, as between the atoms. At the Fermi level it is so large that the named shells are a poor description. Most metals' empty p shells aren't projected on, so their neighbours' counts and shares take in part of that weight."]}, "run_times": {"this_property": ["Our DFT code, r²SCAN single point with density of states (10 atoms, 432 k-points, 1,936-point k-mesh for the density of states): 18 s on 16 vCPUs (AMD EPYC)."]}}